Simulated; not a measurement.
{"formula": "Ba2Cu4Te4O11Cl4", "space_group": "P-1", "property": "relaxed structure and formation energy", "method": {"name": "r²SCAN+U (U = 3 eV on Cu)", "program": "dft", "known_error": "On oxides, oxysalts and halides of mono- and divalent Cu in our tests, each left out of the fit of its elements' energies, it missed measured formation enthalpies by 0.02 eV per atom on average. Its competing phases and elements may have used any of our builds. Put on one zero, their energies agreed within 0.13 meV per atom in nine of ten, but about one magnetic run in fifty ended in another state."}, "notes": ["The values with spin–orbit coupling rest on a further run, with no atom moved and the spins started along c. All the others leave it out.", "The hull is built from a list of measured and predicted phases of these elements, in the same method. Most of those were relaxed by a learned potential and then loosely by DFT, which in a few left the potential's cell as it was.", "The energies of the metals with a U, and of O₂, F₂ and Cl₂, each have a shift that is fitted to measured formation enthalpies.", "A label such as Ba1 counts that element's sites, in the structure's order.", "Our list of phases has no other structure of this formula, so none was compared.", "In our tests on ten oxides and oxychlorides of divalent Cu, the gap in r²SCAN with a U missed measured ones by 0.4 eV on average, and was from 1.0 too narrow to 0.4 too wide.", "r²SCAN+U can choose the wrong magnetic order, or give one to a crystal that really has none."], "caution": "Some of these results are doubtful; see the notes after them.", "values": {"formation_energy_eV_per_atom": -1.503, "energy_above_hull_meV_per_atom": 0, "band_gap_eV": 1.26, "gap_is_direct": true, "least_direct_gap_eV": 1.26, "density_g_per_cm3": 5.05, "volume_Å3_per_atom": 17.85, "magnetic_order": "ferrimagnetic", "kind_of_order_is_decided_in_this_method": true, "net_moment_μB_per_formula_unit": 0.0, "formation_energy_with_spin_orbit_eV_per_atom": -1.494, "band_gap_with_spin_orbit_eV": 1.22, "dimensions_of_bonding": 3, "is_polar": false, "nearest_neighbours_Å": {"Te–O": 1.88, "Cu–O": 1.96, "Cu–Cl": 2.22, "Ba–O": 2.86}, "neighbours": {"Ba1": "10 O at 2.86 to 2.95 Å and 1 Cl at 3.21 Å", "Ba2": "10 O at 2.87 to 2.91 Å and 1 Cl at 3.26 Å", "Cu1 and Cu4": "4 O at 1.96 to 1.97 Å and 1 Cl at 2.68 to 2.69 Å [CuO₄Cl square pyramid]", "Cu2": "1 O at 2.03 Å and 3 Cl (1 at 2.22, 1 at 2.27 and 1 at 3.11 Å) [CuOCl₃, with angles of 81 to 125°]", "Cu3": "4 Cl (1 at 2.28, 2 at 2.35 and 1 at 2.43 Å) [CuCl₄ tetrahedron, angles 93 to 120°]", "Te1": "4 O (2 at 1.88, 1 at 2.02 and 1 at 2.25 Å)", "Te2": "4 O (2 at 1.88, 1 at 2.02 and 1 at 2.27 Å)", "Te3 and Te4": "3 O at 1.88 to 1.90 Å [TeO₃ trigonal pyramid]", "Cl1 and Cl3": "1 Cu at 2.22 to 2.28 Å and 1 Ba at 3.21 to 3.26 Å", "Cl2": "3 Cu (1 at 2.27, 1 at 2.35 and 1 at 2.69 Å, the nearest two 87° apart)", "Cl4": "4 Cu (3 at 2.35 to 2.68 and 1 at 3.11 Å)", "O1, O2, O4, O6, O7, O9, O10 and O11": "1 Te at 1.88 Å, 1 Cu at 1.96 to 1.97 Å (Te–O–Cu 125 to 131°) and 2 Ba at 2.86 to 2.95 Å", "O3": "2 Te at 2.02 Å and 1 Cu at 2.03 Å", "O5 and O8": "2 Te (1 at 1.90 and 1 at 2.25 to 2.27 Å) (120° apart) and 2 Ba at 2.90 to 2.94 Å"}, "shortest_distances_of_other_pairs_Å": {"Cu–Cu": 3.17, "Cu–Te": 3.35, "Ba–Cu": 3.64}, "lowest_mixture_of_other_formulas": [{"formula": "BaCu2Te2O6Cl2", "space_group": "P2_1", "share_of_atoms": 0.929, "formation_energy_eV_per_atom": -1.485, "structure_is_from": "the Materials Project"}, {"formula": "Cu3Te2", "space_group": "P-42_1m", "share_of_atoms": 0.029, "formation_energy_eV_per_atom": -0.192, "structure_is_by_analogy": true}, {"formula": "BaCl2", "space_group": "Fm-3m", "share_of_atoms": 0.026, "formation_energy_eV_per_atom": -2.935, "structure_is_from": "the Materials Project"}, {"formula": "TeO2", "space_group": "P4_32_12", "share_of_atoms": 0.017, "formation_energy_eV_per_atom": -1.155, "structure_is_from": "the Materials Project"}], "energy_above_that_mixture_meV_per_atom": -23}, "structure": {"cell": {"a": 9.266, "b": 9.275, "c": 12.224, "alpha": 110.77, "beta": 98.38, "gamma": 108.34}, "sites": [["Ba", "2i", 0.0187, 0.2798, 0.0501], ["Ba", "2i", 0.4788, 0.216, 0.942], ["Cu", "2i", 0.1868, 0.4004, 0.8287], ["Cu", "2i", 0.2303, 0.1004, 0.5149], ["Cu", "2i", 0.3072, 0.4375, 0.4816], ["Cu", "2i", 0.3155, 0.1019, 0.172], ["Te", "2i", 0.0256, 0.9755, 0.7425], ["Te", "2i", 0.219, 0.7792, 0.2594], ["Te", "2i", 0.2706, 0.7464, 0.7621], ["Te", "2i", 0.4482, 0.5239, 0.2355], ["Cl", "2i", 0.1298, 0.4579, 0.3432], ["Cl", "2i", 0.1563, 0.3189, 0.5895], ["Cl", "2i", 0.3708, 0.0425, 0.6443], ["Cl", "2i", 0.4672, 0.294, 0.4101], ["O", "2i", 0.0217, 0.6188, 0.1477], ["O", "2i", 0.0885, 0.055, 0.1467], ["O", "2i", 0.1259, 0.9474, 0.3345], ["O", "2i", 0.1654, 0.1963, 0.8503], ["O", "2i", 0.1942, 0.9088, 0.8473], ["O", "2i", 0.2285, 0.6361, 0.8634], ["O", "2i", 0.2781, 0.8725, 0.1509], ["O", "2i", 0.3079, 0.5879, 0.1518], ["O", "2i", 0.3301, 0.2946, 0.1342], ["O", "2i", 0.4161, 0.4527, 0.8628], ["O", "2i", 0.4798, 0.885, 0.8607]], "relaxed_in": "r²SCAN+U (U = 3 eV on Cu)", "before_relaxation": {"source": "a calculated one from the Materials Project", "space_group": "P-1", "cell": {"a": 9.389, "b": 9.407, "c": 12.382, "alpha": 110.91, "beta": 98.36, "gamma": 108.21}, "sites": [["Ba", "2i", 0.0188, 0.2802, 0.0512], ["Ba", "2i", 0.4786, 0.216, 0.9418], ["Cu", "2i", 0.1876, 0.4006, 0.8294], ["Cu", "2i", 0.2328, 0.0945, 0.515], ["Cu", "2i", 0.3094, 0.4457, 0.4826], ["Cu", "2i", 0.3141, 0.1006, 0.1707], ["Te", "2i", 0.0256, 0.9752, 0.7421], ["Te", "2i", 0.2182, 0.7786, 0.2588], ["Te", "2i", 0.2714, 0.7452, 0.7612], ["Te", "2i", 0.4485, 0.5235, 0.2364], ["Cl", "2i", 0.1294, 0.4629, 0.3475], ["Cl", "2i", 0.1624, 0.3144, 0.5815], ["Cl", "2i", 0.3717, 0.0393, 0.6416], ["Cl", "2i", 0.4693, 0.3006, 0.4174], ["O", "2i", 0.0211, 0.6185, 0.1471], ["O", "2i", 0.0875, 0.0547, 0.1464], ["O", "2i", 0.1272, 0.9503, 0.3381], ["O", "2i", 0.1657, 0.1957, 0.8499], ["O", "2i", 0.1938, 0.9074, 0.845], ["O", "2i", 0.2287, 0.6356, 0.8625], ["O", "2i", 0.2771, 0.8713, 0.1501], ["O", "2i", 0.3083, 0.5899, 0.1546], ["O", "2i", 0.3292, 0.2951, 0.1345], ["O", "2i", 0.4168, 0.4521, 0.8623], ["O", "2i", 0.4801, 0.8849, 0.8597]]}}, "notes_on_the_results": {"notes": ["DFT reaches this structure both by itself and after a learned potential has taken the relaxation's first steps. No distortion of lower symmetry was looked for, except any that an order of spins or orbitals brings, so the crystal may be unstable against one.", "Through its 1 Cl and 10 O, each Ba shares edges with 4 Ba, 4 Cu and 6 Te, and corners with 2 Ba and 1 Cu. Through its 1 to 4 Cl and 0 to 4 O, each Cu shares edges with 0 to 4 Ba and 0 to 2 Cu, and corners with 0 to 1 Ba, 2 to 4 Cu (Cu–Cl–Cu 98 to 134°) and 0 to 4 Te. Through their 4 O, Te1 and Te2 each share edges with 3 Ba, and corners with 3 Cu and 2 Te (Te–O–Te 120 to 131°). Through their 3 O, Te3 and Te4 each share edges with 3 Ba, and corners with 2 Cu and 1 Te (Te–O–Te 120°).", "The formation energy is relative to bcc Ba, Cu's fitted energy, trigonal Te, Cl₂'s fitted energy and O₂'s fitted energy.", "The BaCl₂ in the mixture lies 4 meV per atom below its usual form, which is in space group Pnma (COD 1528836).", "The relaxed crystal is itself among the listed phases, one from the Materials Project, and the Materials Project or the COD lists a sample in its space group.", "Its opposed Cu moments are equal, as in an antiferromagnet, and it counts as ferrimagnetic only because no symmetry relates their sites.", "Occupations of the d shells' natural orbitals, out of 1 for each spin, with U = 3 eV on Cu: Cu1, majority 1.00 × 2, 0.99 × 3 and minority 1.00 × 3, 0.98, 0.33; Cu2, 1.00 × 2, 0.99 × 2, 0.98 in both spins; Cu3, 1.00, 0.99 × 3, 0.98 in both spins; Cu4, majority 1.00 × 2, 0.99 × 3 and minority 1.00 × 3, 0.98, 0.33.", "The electrons with a U may settle in several states, and this is the lowest that a search found in this cell.", "The band gap is direct, at Γ. Both edges of the gap belong to the spin of the positive moments. The conduction bands are as low at the zone-boundary point k = (0, 0, 0.5), to within 0.01 eV. Here k is in the reciprocal axes of the conventional cell."]}, "run_times": {"relaxation_and_ground_state": ["The learned potential PET-MAD, first guess at the structure, which DFT may not use (50 atoms): 18 s on 4 vCPUs (AMD EPYC).", "r²SCAN+U single point, 49 runs: from 20 s (50 atoms, 8 k-points, spin-polarised, light settings) to 3.2 min (100 atoms, 24 k-points, spin-polarised) on 16 vCPUs, summing to 70 min.", "r²SCAN+U search for the lowest filling of the orbitals, 3 runs (50 atoms, 4 k-points, spin-polarised, light settings): 28 to 70 s each on 16 vCPUs (AMD EPYC), summing to 2.5 min.", "r²SCAN+U relaxation, 2 runs (50 atoms, spin-polarised): 61 s (12 k-points, 7 steps) and 3.1 min (24 k-points, 10 steps) on 16 vCPUs (AMD EPYC).", "r²SCAN+U single point with band energies, 3 runs (50 atoms, spin-polarised): from 47 s (12 k-points, bands at 14 k-points) to 4.8 min (48 k-points, bands at 95 k-points) on 16 vCPUs (AMD EPYC), summing to 6.9 min.", "r²SCAN+U+SOC single point with band energies (50 atoms, 12 k-points, bands at 14 k-points): 2.7 min on 16 vCPUs (AMD EPYC).", "Together these used 23 vCPU-hours."]}}